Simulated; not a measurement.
{"formula": "Ce2TaIr4Si3", "space_group": "P-4m2", "property": "Mössbauer parameters", "of": {"nucleus": "193Ir"}, "method": {"name": "r²SCAN", "program": "dft", "known_error": "These runs use the DFT code's usual PAW data, as the ground state did."}, "notes": ["The hyperfine field rests on the calculated magnetic order, leaves out its orbital and dipolar parts, which can be as large, and isn't given as a value. It has hardly been tested at this nucleus, and may be several times off.", "Spin–orbit coupling is left out, which can move the gradients at and beside Ce, Ta and Ir. In our tests it moved some heavy elements' by next to nothing, and Bi's in Bi₂Se₃ by over half.", "The gradients are those of the magnetic state, whose order, uneven filling of the orbitals or slight distortion can give a site a gradient or an asymmetry that the structure's symmetry forbids.", "The remaining notes are on the crystal's structure and ground state.", "r²SCAN leaves the 4f electron of trivalent Ce at the Fermi level, which can make an insulator a metal. A partly filled 4f shell has several states in r²SCAN, and a calculation can end in one that is up to 0.1 eV per atom above the lowest.", "r²SCAN can give a metal moments that are too large, or that the real one lacks, and can choose the wrong order."], "caution": "The crystal's structure or ground state is in some doubt; see the notes after the results.", "values": {"sites": {"Ir1": {"isomer_shift_mm_per_s": 0.14, "quadrupole_splitting_mm_per_s": 1.15, "Vzz_1e21_V_per_m2": 7.47, "asymmetry": 0, "Vzz_axis": "along c", "contact_hyperfine_field_T": null}, "Ir2": {"isomer_shift_mm_per_s": 0.06, "quadrupole_splitting_mm_per_s": 0.32, "Vzz_1e21_V_per_m2": 2.1, "asymmetry": 0, "Vzz_axis": "along c", "contact_hyperfine_field_T": null}, "Ir3": {"isomer_shift_mm_per_s": 1.62, "quadrupole_splitting_mm_per_s": 4.68, "Vzz_1e21_V_per_m2": 30.0, "asymmetry": 0.28, "Vzz_axis": "at right angles to c", "contact_hyperfine_field_T": null}}, "mean_isomer_shift_mm_per_s": 0.86}, "structure": {"cell": {"a": 4.151, "c": 10.288}, "sites": [["Ce", "2g", 0, 0.5, 0.2573], ["Ta", "1a", 0, 0, 0], ["Ir", "1c", 0.5, 0.5, 0.5], ["Ir", "1d", 0, 0, 0.5], ["Ir", "2g", 0, 0.5, 0.8589], ["Si", "1b", 0.5, 0.5, 0], ["Si", "2g", 0, 0.5, 0.6246]], "relaxed_in": "r²SCAN", "starting_structure": "a calculated one from the Alexandria database"}, "ground_state": {"method": "r²SCAN", "program": "dft", "energy_above_hull_meV_per_atom": 0, "magnetic_order": "antiferromagnetic", "kind_of_order_is_decided_in_this_method": false}, "notes_on_the_results": {"notes": ["The parameters are for atoms at rest. Velocities are for the γ ray of 73 keV. The splitting has the sign of eQVzz, for the ground level's tabulated quadrupole moment Q of +751 mb (Stone, IAEA, INDC(NDS)-0833, 2021). A site's number counts its element's sites in the structure's order.", "At Ir1 the calculation gives a contact hyperfine field of size 2.6 T.", "At Ir2 the calculation gives a contact hyperfine field of size 5.0 T.", "At Ir3 the calculation gives a contact hyperfine field of size 3.9 T.", "By Löwdin's projections in the DFT code, Ir1's d orbitals hold 8.06 electrons, and dxy + dx²−y² − (dxz + dyz)/2 − dz² is −0.19, with z along the axis of Vzz; Ir2's d orbitals hold 8.05 electrons, and dxy + dx²−y² − (dxz + dyz)/2 − dz² is −0.17, with z along the axis of Vzz; Ir3's d orbitals hold 7.98 electrons, and dxy + dx²−y² − (dxz + dyz)/2 − dz² is +0.05, with z along the axis of Vzz. These counts move charge from anions to cations, so they compare only between sites with like neighbours, and to about 0.03 electron. A positive imbalance makes Vzz more positive, but uneven p orbitals, which aren't counted, often outweigh it.", "The isomer shift is against Ir metal, from the density at the nucleus by a straight line that is fitted to the measured shifts of 7 sites. So few sites make the known error itself unsure, and five of them are complex ions, which we calculated in salts of our own choice.", "The remaining notes are on the crystal's structure and ground state.", "The magnetic order is undecided, since the lowest states are too close to rank with confidence."]}, "run_times": {"this_property": ["r²SCAN single point with electric field gradients (20 atoms, 512 k-points, spin-polarised): 2.5 min on 16 vCPUs (Intel Xeon).", "r²SCAN single point with electric field gradients on a coarser k-mesh as a check (20 atoms, 288 k-points, spin-polarised): 12 min on 4 vCPUs (Intel Xeon).", "r²SCAN single point (20 atoms, 288 k-points, spin-polarised): 1.8 min on 16 vCPUs (AMD EPYC).", "Together these used 1.9 vCPU-hours."]}}